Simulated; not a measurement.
{"material": "amorphous ZrO₂ on InGaP₂", "family": "amorphous insulators on silicon, germanium and other cubic channels", "design": {"channel": "InGaP2", "host": "Zr", "guest": null, "share": 0.4, "nitrogen": 0}, "what": "one periodic stack of amorphous ZrO₂ and InGaP₂(001), with two interfaces", "formula": "Ga24In24Zr42O96P40", "method": "A stack is periodic, with two abrupt interfaces on InGaP₂(001), and has no native oxide, interlayer, hydrogen or fixed charge. Both of the channel's faces end in Ga and In. The insulator has just enough extra anions to take the electrons of the faces' cut bonds. The channel is an unstrained, ordered cell of eight atoms, and not a random alloy. The insulator was melted and quenched between the faces by the learned potential PET-MAD, with every mass set to 25 u, under restraints that keep the channel whole, its back bonds free of anions, the anions apart and the film unpolarised. Then r²SCAN relaxed it for up to about eight steps at one k-point, with the channel's inner planes held, and lined up the two sides by the potentials at their atoms. The insulator's edges are medians over 6 cells of the glass alone, which PET-MAD quenched and r²SCAN relaxed. They are from PBE0 with 1/ε∞ of exact exchange, in one snapshot of PET-MAD's zero-point and 300 K vibrations. The channel's edges are HSE06's at r²SCAN's lattice, with the valence edge raised as spin–orbit coupling raises r²SCAN's. The code is our DFT code, but for the channel's lattice and spin–orbit shift and the glass's ε∞, which are VASP's.", "check_against_measurements": {"summary": "This method failed its check, against internal photoemission from one group on 12 channels and photoemission from seven groups on silicon. Between channels, a change in the insulator's conduction edge over the channel's valence edge was 0.68 eV off (root mean square), where 0.5 was allowed and predicting no change gives 0.70. A change of insulator was 0.69 eV off for electrons, against 0.64, and 0.87 for holes, against 0.92. Without silica, both were about twice as far off as predicting no change. Against internal photoemission, the conduction edges of insulators other than silica lay 0.5 eV too low on silicon, on average, and 0.5 eV too high on germanium. Barriers for holes were 0.7 eV too high on average, and Al₂O₃'s and HfO₂'s on silicon 0.9 to 2.3 eV too high. Nine of the alloy channels weren't compared, SiGe among them. The channel's gap, which the barrier for electrons subtracts, is unchecked, as are the density, the permittivity and the bonds.", "properties": {}}, "caveats": ["The potential feels no long-range field, and it sets where the ions near the interface end up, and so the interface's dipole. Melting eight pairs again in r²SCAN moved their mean barriers by up to 0.7 eV, and the standard errors leave that out.", "A stack has a gap if r²SCAN gives it over 0.3 eV at its one k-point. The others are averaged in, and the mean is unsound if they are the majority.", "By our own rule, a cell is partly crystallised if its cations' strongest Bragg peak is over half a perfect crystal's. Glassy ones have 0.15 to 0.4 of it, and some lie between.", "The hybrid's gaps of these glasses can miss those of real films by about 2 eV either way. Silica's is 9.9 eV against a measured 8.9 (Afanas'ev and Stesmans, 2000)."], "this_stack": {"electron_barrier_ev": 1.434, "hole_barrier_ev": 2.272, "r2scan_gap_at_one_k_point_ev": 1.985}, "mean_of_all_stacks": {"electron_barrier_ev": 1.268, "hole_barrier_ev": 2.438, "percent_with_a_gap": 100.0}, "partly_crystallised": false, "strongest_bragg_peak_of_the_cations": 0.388, "mean_atom_of_the_channel_faces": {"bonds_to_insulator_anions": 2.125, "bonds_to_insulator_cations": 0.0, "bonds_along_the_face": 0.0, "share_with_under_four_bonds": 0.0}, "largest_force_left_ev_angstrom": 0.046, "quench_ps": 13.8, "structure_from_learned_potential": {"lattice_angstrom": [[11.355, 0.0, 0.0], [0.0, 11.355, 0.0], [0.0, 0.0, 30.782]], "sites_fractional": [["Ga", 0.0167, 0.0488, 0.4639], ["In", 0.2646, 0.271, 0.4694], ["Ga", 0.0164, 0.4997, 0.4498], ["In", 0.2497, 0.7521, 0.4725], ["Ga", 0.5271, 0.963, 0.471], ["In", 0.7272, 0.2315, 0.4634], ["Ga", 0.4996, 0.5153, 0.4565], ["In", 0.7324, 0.7261, 0.4616], ["P", 0.1275, 0.3642, 0.4118], ["P", 0.3966, 0.1227, 0.4265], ["P", 0.1158, 0.8862, 0.425], ["P", 0.378, 0.6393, 0.4148], ["P", 0.6132, 0.3756, 0.4163], ["P", 0.8856, 0.1417, 0.4146], ["P", 0.6239, 0.8687, 0.4115], ["P", 0.8852, 0.625, 0.4145], ["Ga", 0.0026, 0.2529, 0.3669], ["In", 0.2561, 0.0048, 0.3748], ["Ga", 0.0036, 0.7582, 0.3719], ["In", 0.2542, 0.5047, 0.3689], ["Ga", 0.4967, 0.2466, 0.3719], ["In", 0.7558, 0.0045, 0.3692], ["Ga", 0.499, 0.7515, 0.3681], ["In", 0.7495, 0.4973, 0.3688], ["P", 0.1144, 0.125, 0.3228], ["P", 0.3856, 0.375, 0.3228], ["P", 0.1144, 0.625, 0.3228], ["P", 0.3856, 0.875, 0.3228], ["P", 0.6144, 0.125, 0.3228], ["P", 0.8856, 0.375, 0.3228], ["P", 0.6144, 0.625, 0.3228], ["P", 0.8856, 0.875, 0.3228], ["Ga", 0.0, 0.0, 0.2767], ["In", 0.25, 0.25, 0.2767], ["Ga", 0.0, 0.5, 0.2767], ["In", 0.25, 0.75, 0.2767], ["Ga", 0.5, 0.0, 0.2767], ["In", 0.75, 0.25, 0.2767], ["Ga", 0.5, 0.5, 0.2767], ["In", 0.75, 0.75, 0.2767], ["P", 0.1144, 0.375, 0.2305], ["P", 0.3856, 0.125, 0.2305], ["P", 0.1144, 0.875, 0.2305], ["P", 0.3856, 0.625, 0.2305], ["P", 0.6144, 0.375, 0.2305], ["P", 0.8856, 0.125, 0.2305], ["P", 0.6144, 0.875, 0.2305], ["P", 0.8856, 0.625, 0.2305], ["Ga", 0.0, 0.25, 0.1844], ["In", 0.25, 0.0, 0.1844], ["Ga", 0.0, 0.75, 0.1844], ["In", 0.25, 0.5, 0.1844], ["Ga", 0.5, 0.25, 0.1844], ["In", 0.75, 0.0, 0.1844], ["Ga", 0.5, 0.75, 0.1844], ["In", 0.75, 0.5, 0.1844], ["P", 0.1144, 0.125, 0.1383], ["P", 0.3856, 0.375, 0.1383], ["P", 0.1144, 0.625, 0.1383], ["P", 0.3856, 0.875, 0.1383], ["P", 0.6144, 0.125, 0.1383], ["P", 0.8856, 0.375, 0.1383], ["P", 0.6144, 0.625, 0.1383], ["P", 0.8856, 0.875, 0.1383], ["Ga", 0.0007, 0.9998, 0.0924], ["In", 0.254, 0.2494, 0.0903], ["Ga", 0.0009, 0.4988, 0.093], ["In", 0.2615, 0.7414, 0.0916], ["Ga", 0.5029, 0.9991, 0.093], ["In", 0.7524, 0.2518, 0.0908], ["Ga", 0.5025, 0.4985, 0.0914], ["In", 0.7523, 0.7481, 0.0916], ["P", 0.1218, 0.3866, 0.0448], ["P", 0.4018, 0.1284, 0.0459], ["P", 0.1203, 0.8709, 0.0499], ["P", 0.4038, 0.6265, 0.0403], ["P", 0.6263, 0.3878, 0.0451], ["P", 0.8884, 0.1248, 0.0433], ["P", 0.6183, 0.8782, 0.0465], ["P", 0.8849, 0.6158, 0.0473], ["Ga", 0.0233, 0.2422, 0.0039], ["In", 0.2565, 0.9994, 0.0089], ["Ga", 0.0032, 0.7447, 0.0077], ["In", 0.2464, 0.5242, 0.9968], ["Ga", 0.5244, 0.2562, 0.0001], ["In", 0.7387, 0.0122, 0.9991], ["Ga", 0.539, 0.7473, 0.9935], ["In", 0.7446, 0.5207, 0.9927], ["O", 0.9646, 0.9325, 0.6729], ["O", 0.8078, 0.4014, 0.949], ["O", 0.9003, 0.8916, 0.8772], ["O", 0.0595, 0.3852, 0.5856], ["O", 0.7974, 0.5489, 0.7295], ["O", 0.4267, 0.7871, 0.8485], ["Zr", 0.6592, 0.4484, 0.6253], ["Zr", 0.7896, 0.9327, 0.6465], ["O", 0.7985, 0.842, 0.7177], ["Zr", 0.0793, 0.89, 0.8636], ["O", 0.2999, 0.2469, 0.9036], ["O", 0.458, 0.9174, 0.7507], ["O", 0.6206, 0.8843, 0.6733], ["O", 0.9054, 0.0149, 0.5044], ["O", 0.6004, 0.5502, 0.8001], ["Zr", 0.3195, 0.8837, 0.7922], ["O", 0.1091, 0.6462, 0.977], ["O", 0.2397, 0.3035, 0.6434], ["O", 0.5482, 0.2511, 0.8762], ["O", 0.9348, 0.2065, 0.8271], ["Zr", 0.1442, 0.1959, 0.6938], ["O", 0.4456, 0.8066, 0.9508], ["Zr", 0.5793, 0.686, 0.8411], ["Zr", 0.8851, 0.3234, 0.9022], ["O", 0.7404, 0.5274, 0.5715], ["O", 0.2257, 0.3412, 0.5343], ["Zr", 0.6476, 0.9083, 0.749], ["O", 0.6406, 0.7958, 0.7974], ["O", 0.2305, 0.0479, 0.6748], ["O", 0.1064, 0.1616, 0.4948], ["O", 0.1654, 0.8158, 0.8138], ["O", 0.8319, 0.2993, 0.714], ["O", 0.8017, 0.9988, 0.776], ["O", 0.6749, 0.6819, 0.967], ["O", 0.4354, 0.8097, 0.5921], ["O", 0.2577, 0.5129, 0.926], ["Zr", 0.5474, 0.7448, 0.6449], ["O", 0.6915, 0.2665, 0.6174], ["O", 0.4731, 0.4229, 0.6196], ["Zr", 0.9534, 0.4177, 0.7354], ["Zr", 0.4113, 0.0915, 0.7347], ["O", 0.1377, 0.5838, 0.4757], ["Zr", 0.3502, 0.6185, 0.72], ["O", 0.7762, 0.4205, 0.8549], ["O", 0.5186, 0.6689, 0.7278], ["O", 0.6489, 0.7459, 0.5878], ["Zr", 0.8896, 0.6813, 0.703], ["O", 0.6026, 0.0821, 0.7438], ["Zr", 0.5202, 0.7419, 0.5364], ["O", 0.6415, 0.3381, 0.7706], ["O", 0.8035, 0.1638, 0.8965], ["Zr", 0.1094, 0.6643, 0.7845], ["O", 0.0724, 0.0653, 0.881], ["Zr", 0.3993, 0.4109, 0.9052], ["O", 0.0275, 0.3353, 0.6789], ["Zr", 0.1643, 0.1499, 0.9257], ["O", 0.6325, 0.8685, 0.5083], ["Zr", 0.1188, 0.5346, 0.5389], ["O", 0.4299, 0.4484, 0.7361], ["Zr", 0.6164, 0.5198, 0.7326], ["O", 0.74, 0.6831, 0.8703], ["O", 0.2341, 0.5299, 0.5942], ["O", 0.8274, 0.7619, 0.5193], ["Zr", 0.2887, 0.7101, 0.5977], ["O", 0.1868, 0.7861, 0.9031], ["O", 0.0221, 0.5543, 0.6965], ["O", 0.0311, 0.105, 0.7352], ["O", 0.2887, 0.9896, 0.8495], ["O", 0.3811, 0.6821, 0.6582], ["Zr", 0.831, 0.6926, 0.5794], ["O", 0.9005, 0.8361, 0.9764], ["Zr", 0.1169, 0.9709, 0.6344], ["Zr", 0.8866, 0.5704, 0.8525], ["O", 0.3991, 0.3744, 0.834], ["O", 0.9763, 0.5896, 0.5729], ["O", 0.6392, 0.092, 0.4994], ["Zr", 0.1039, 0.621, 0.911], ["O", 0.264, 0.4932, 0.6838], ["O", 0.2301, 0.53, 0.7774], ["Zr", 0.6321, 0.0968, 0.9056], ["O", 0.437, 0.1772, 0.7901], ["O", 0.168, 0.8042, 0.6268], ["O", 0.8715, 0.8806, 0.5897], ["O", 0.8481, 0.4149, 0.6303], ["Zr", 0.3882, 0.4147, 0.557], ["O", 0.9277, 0.6578, 0.9174], ["Zr", 0.0935, 0.2065, 0.5597], ["O", 0.8387, 0.7257, 0.6453], ["Zr", 0.6041, 0.3877, 0.8331], ["O", 0.2566, 0.0286, 0.7649], ["O", 0.6237, 0.1505, 0.9725], ["O", 0.2562, 0.9973, 0.9413], ["Zr", 0.4007, 0.3523, 0.6755], ["O", 0.0109, 0.9811, 0.8063], ["O", 0.4059, 0.4201, 0.4909], ["Zr", 0.0803, 0.1544, 0.7985], ["O", 0.4327, 0.5928, 0.5558], ["Zr", 0.2894, 0.3615, 0.7806], ["O", 0.2612, 0.7451, 0.7496], ["O", 0.7793, 0.101, 0.674], ["O", 0.9153, 0.2252, 0.5759], ["Zr", 0.6382, 0.1897, 0.5613], ["O", 0.6358, 0.5948, 0.6618], ["O", 0.0951, 0.3176, 0.7603], ["O", 0.703, 0.0316, 0.5882], ["Zr", 0.8772, 0.4042, 0.5606], ["O", 0.0412, 0.6773, 0.8482], ["O", 0.9734, 0.4398, 0.5055], ["Zr", 0.6645, 0.2257, 0.7155], ["O", 0.4896, 0.1972, 0.6865], ["O", 0.0209, 0.2621, 0.9424], ["O", 0.4506, 0.3591, 0.9626], ["Zr", 0.8029, 0.7906, 0.9252], ["Zr", 0.7803, 0.9426, 0.5363], ["O", 0.6773, 0.0236, 0.8491], ["O", 0.5297, 0.515, 0.88], ["O", 0.4647, 0.0358, 0.8959], ["Zr", 0.1291, 0.4537, 0.6442], ["Zr", 0.9439, 0.9455, 0.7419], ["O", 0.9651, 0.5369, 0.7899], ["O", 0.4128, 0.8471, 0.4954], ["O", 0.2083, 0.7039, 0.5383], ["O", 0.6086, 0.3852, 0.6878], ["O", 0.7424, 0.3053, 0.5263], ["Zr", 0.362, 0.8847, 0.903], ["O", 0.7062, 0.9438, 0.9368], ["O", 0.1527, 0.0547, 0.5785], ["O", 0.592, 0.6254, 0.4877], ["O", 0.2983, 0.2528, 0.7256], ["Zr", 0.8794, 0.2393, 0.6456], ["O", 0.4826, 0.2619, 0.5577], ["O", 0.2243, 0.2315, 0.8232], ["O", 0.0018, 0.4649, 0.8844], ["Zr", 0.8467, 0.0467, 0.8421], ["Zr", 0.3855, 0.1603, 0.8511], ["O", 0.1497, 0.144, 0.9925], ["O", 0.0308, 0.1418, 0.6424], ["O", 0.0011, 0.7688, 0.7468]]}, "structure_after_r2scan": {"lattice_angstrom": [[11.355, 0.0, 0.0], [0.0, 11.355, 0.0], [0.0, 0.0, 30.782]], "sites_fractional": [["Ga", 0.0102, 0.0403, 0.4635], ["In", 0.252, 0.2651, 0.471], ["Ga", 0.0085, 0.4853, 0.4487], ["In", 0.2333, 0.7342, 0.471], ["Ga", 0.4884, 0.9358, 0.4668], ["In", 0.7391, 0.2462, 0.4673], ["Ga", 0.4907, 0.5119, 0.4576], ["In", 0.7251, 0.7154, 0.4588], ["P", 0.1251, 0.3562, 0.4102], ["P", 0.3897, 0.1156, 0.4288], ["P", 0.1101, 0.8791, 0.4237], ["P", 0.3731, 0.634, 0.4137], ["P", 0.6102, 0.373, 0.4181], ["P", 0.882, 0.1415, 0.4153], ["P", 0.6156, 0.8625, 0.4118], ["P", 0.8831, 0.6194, 0.4141], ["Ga", 0.9984, 0.2477, 0.3663], ["In", 0.2515, 0.9999, 0.3749], ["Ga", 0.0016, 0.7554, 0.3713], ["In", 0.2502, 0.4998, 0.3685], ["Ga", 0.4966, 0.2432, 0.3729], ["In", 0.7516, 0.0024, 0.3706], ["Ga", 0.4948, 0.7457, 0.3673], ["In", 0.7448, 0.4931, 0.3688], ["P", 0.1144, 0.125, 0.3228], ["P", 0.3856, 0.375, 0.3228], ["P", 0.1144, 0.625, 0.3228], ["P", 0.3856, 0.875, 0.3228], ["P", 0.6144, 0.125, 0.3228], ["P", 0.8856, 0.375, 0.3228], ["P", 0.6144, 0.625, 0.3228], ["P", 0.8856, 0.875, 0.3228], ["Ga", 0.0, 0.0, 0.2767], ["In", 0.25, 0.25, 0.2767], ["Ga", 0.0, 0.5, 0.2767], ["In", 0.25, 0.75, 0.2767], ["Ga", 0.5, 0.0, 0.2767], ["In", 0.75, 0.25, 0.2767], ["Ga", 0.5, 0.5, 0.2767], ["In", 0.75, 0.75, 0.2767], ["P", 0.1144, 0.375, 0.2305], ["P", 0.3856, 0.125, 0.2305], ["P", 0.1144, 0.875, 0.2305], ["P", 0.3856, 0.625, 0.2305], ["P", 0.6144, 0.375, 0.2305], ["P", 0.8856, 0.125, 0.2305], ["P", 0.6144, 0.875, 0.2305], ["P", 0.8856, 0.625, 0.2305], ["Ga", 0.0, 0.25, 0.1844], ["In", 0.25, 0.0, 0.1844], ["Ga", 0.0, 0.75, 0.1844], ["In", 0.25, 0.5, 0.1844], ["Ga", 0.5, 0.25, 0.1844], ["In", 0.75, 0.0, 0.1844], ["Ga", 0.5, 0.75, 0.1844], ["In", 0.75, 0.5, 0.1844], ["P", 0.1144, 0.125, 0.1383], ["P", 0.3856, 0.375, 0.1383], ["P", 0.1144, 0.625, 0.1383], ["P", 0.3856, 0.875, 0.1383], ["P", 0.6144, 0.125, 0.1383], ["P", 0.8856, 0.375, 0.1383], ["P", 0.6144, 0.625, 0.1383], ["P", 0.8856, 0.875, 0.1383], ["Ga", 0.9984, 0.0009, 0.0923], ["In", 0.2508, 0.2514, 0.09], ["Ga", 0.9979, 0.5012, 0.0928], ["In", 0.2579, 0.7442, 0.0912], ["Ga", 0.5001, 0.0011, 0.0925], ["In", 0.7487, 0.2539, 0.0907], ["Ga", 0.4992, 0.5002, 0.091], ["In", 0.7486, 0.7511, 0.0914], ["P", 0.1165, 0.3881, 0.0442], ["P", 0.3964, 0.1286, 0.0448], ["P", 0.1147, 0.8715, 0.0487], ["P", 0.3973, 0.6275, 0.0394], ["P", 0.6198, 0.3873, 0.0442], ["P", 0.8812, 0.1233, 0.0432], ["P", 0.6129, 0.8794, 0.0456], ["P", 0.8789, 0.6169, 0.0467], ["Ga", 0.0143, 0.2432, 0.0046], ["In", 0.249, 0.0018, 0.0069], ["Ga", 0.994, 0.7475, 0.0064], ["In", 0.2365, 0.5278, 0.9958], ["Ga", 0.5162, 0.2567, 0.9984], ["In", 0.732, 0.0123, 0.997], ["Ga", 0.5295, 0.7504, 0.9926], ["In", 0.735, 0.5243, 0.9922], ["O", 0.94, 0.9359, 0.6709], ["O", 0.7876, 0.4031, 0.9473], ["O", 0.892, 0.8899, 0.8764], ["O", 0.0392, 0.3852, 0.5858], ["O", 0.7776, 0.5453, 0.7275], ["O", 0.4119, 0.7853, 0.8474], ["Zr", 0.6428, 0.4513, 0.6256], ["Zr", 0.7662, 0.9353, 0.645], ["O", 0.7843, 0.8373, 0.7176], ["Zr", 0.071, 0.8968, 0.8625], ["O", 0.2824, 0.2454, 0.9027], ["O", 0.4504, 0.9169, 0.7537], ["O", 0.6026, 0.8836, 0.6752], ["O", 0.9035, 0.9912, 0.5027], ["O", 0.5808, 0.5462, 0.7997], ["Zr", 0.3043, 0.878, 0.7908], ["O", 0.0982, 0.648, 0.9756], ["O", 0.2271, 0.2931, 0.6412], ["O", 0.53, 0.249, 0.8749], ["O", 0.9125, 0.2041, 0.8239], ["Zr", 0.1357, 0.1722, 0.6851], ["O", 0.4329, 0.8083, 0.9503], ["Zr", 0.5636, 0.6817, 0.8414], ["Zr", 0.867, 0.3229, 0.902], ["O", 0.721, 0.5394, 0.5738], ["O", 0.2103, 0.3366, 0.5347], ["Zr", 0.6377, 0.9061, 0.7506], ["O", 0.6276, 0.7859, 0.7961], ["O", 0.1935, 0.0214, 0.6639], ["O", 0.0929, 0.1604, 0.4931], ["O", 0.1474, 0.814, 0.8123], ["O", 0.8146, 0.301, 0.7111], ["O", 0.7911, 0.9941, 0.7757], ["O", 0.6643, 0.6842, 0.9659], ["O", 0.4185, 0.8043, 0.5914], ["O", 0.2436, 0.5117, 0.9249], ["Zr", 0.5256, 0.7461, 0.6466], ["O", 0.6755, 0.2665, 0.6216], ["O", 0.4575, 0.4178, 0.6193], ["Zr", 0.9378, 0.4144, 0.7349], ["Zr", 0.4044, 0.0908, 0.7377], ["O", 0.1303, 0.5682, 0.4743], ["Zr", 0.3307, 0.6128, 0.7197], ["O", 0.7598, 0.4182, 0.8532], ["O", 0.4978, 0.6633, 0.7269], ["O", 0.6363, 0.7594, 0.5913], ["Zr", 0.8727, 0.678, 0.7028], ["O", 0.5939, 0.0827, 0.7438], ["Zr", 0.5149, 0.7407, 0.538], ["O", 0.6269, 0.3374, 0.7691], ["O", 0.7871, 0.162, 0.8952], ["Zr", 0.0925, 0.6631, 0.7838], ["O", 0.053, 0.0714, 0.8797], ["Zr", 0.385, 0.4095, 0.9041], ["O", 0.0163, 0.3228, 0.6797], ["Zr", 0.1459, 0.1519, 0.9254], ["O", 0.5926, 0.8967, 0.5124], ["Zr", 0.1047, 0.5249, 0.5381], ["O", 0.4098, 0.4415, 0.7363], ["Zr", 0.5995, 0.5163, 0.7331], ["O", 0.726, 0.6822, 0.8696], ["O", 0.2181, 0.5225, 0.5939], ["O", 0.7858, 0.769, 0.5192], ["Zr", 0.2732, 0.7019, 0.596], ["O", 0.1743, 0.7845, 0.9011], ["O", 0.0054, 0.5466, 0.6949], ["O", 0.0193, 0.1061, 0.7321], ["O", 0.2665, 0.9838, 0.8483], ["O", 0.3579, 0.6822, 0.6582], ["Zr", 0.8159, 0.6996, 0.5791], ["O", 0.8896, 0.8374, 0.9752], ["Zr", 0.0734, 0.9524, 0.6235], ["Zr", 0.8717, 0.5687, 0.8519], ["O", 0.3772, 0.3739, 0.8338], ["O", 0.9523, 0.5898, 0.5643], ["O", 0.6813, 0.1085, 0.507], ["Zr", 0.0906, 0.6195, 0.9099], ["O", 0.25, 0.4851, 0.6824], ["O", 0.2143, 0.5305, 0.7759], ["Zr", 0.6162, 0.0941, 0.9039], ["O", 0.4255, 0.18, 0.7912], ["O", 0.139, 0.7908, 0.6197], ["O", 0.8628, 0.8869, 0.5889], ["O", 0.8319, 0.4159, 0.6288], ["Zr", 0.3748, 0.4108, 0.5568], ["O", 0.9135, 0.6541, 0.9166], ["Zr", 0.0668, 0.2024, 0.5584], ["O", 0.832, 0.7214, 0.6442], ["Zr", 0.5887, 0.3836, 0.8315], ["O", 0.2474, 0.0218, 0.7611], ["O", 0.6127, 0.1483, 0.9706], ["O", 0.237, 0.9967, 0.939], ["Zr", 0.3853, 0.3474, 0.6756], ["O", 0.9992, 0.9829, 0.8045], ["O", 0.3916, 0.4187, 0.4905], ["Zr", 0.0604, 0.1589, 0.7958], ["O", 0.4221, 0.5905, 0.5563], ["Zr", 0.2691, 0.3592, 0.7796], ["O", 0.2466, 0.7437, 0.7485], ["O", 0.7646, 0.1013, 0.6739], ["O", 0.888, 0.2287, 0.5714], ["Zr", 0.6316, 0.1952, 0.5632], ["O", 0.6175, 0.5972, 0.661], ["O", 0.0741, 0.3289, 0.7653], ["O", 0.6915, 0.034, 0.5909], ["Zr", 0.8585, 0.4147, 0.5596], ["O", 0.0303, 0.6682, 0.8476], ["O", 0.9619, 0.4239, 0.5033], ["Zr", 0.6499, 0.2235, 0.712], ["O", 0.4724, 0.1916, 0.6865], ["O", 0.0021, 0.2604, 0.9432], ["O", 0.438, 0.3581, 0.9615], ["Zr", 0.7917, 0.7897, 0.9241], ["Zr", 0.7616, 0.9533, 0.534], ["O", 0.6644, 0.018, 0.8481], ["O", 0.5147, 0.5132, 0.8791], ["O", 0.4482, 0.0324, 0.8935], ["Zr", 0.1139, 0.4421, 0.6447], ["Zr", 0.9314, 0.9441, 0.74], ["O", 0.9426, 0.5435, 0.7877], ["O", 0.3907, 0.8224, 0.4936], ["O", 0.1912, 0.6912, 0.5369], ["O", 0.5863, 0.3854, 0.6874], ["O", 0.7175, 0.3339, 0.5286], ["Zr", 0.346, 0.8809, 0.902], ["O", 0.6939, 0.9424, 0.9353], ["O", 0.1184, 0.042, 0.5702], ["O", 0.5819, 0.6255, 0.4879], ["O", 0.2751, 0.2436, 0.7243], ["Zr", 0.864, 0.2405, 0.6443], ["O", 0.4727, 0.2599, 0.5555], ["O", 0.2093, 0.2234, 0.8208], ["O", 0.9844, 0.4599, 0.8836], ["Zr", 0.8345, 0.0442, 0.8418], ["Zr", 0.3661, 0.1582, 0.8511], ["O", 0.1412, 0.1468, 0.9921], ["O", 0.013, 0.1433, 0.6331], ["O", 0.9902, 0.7683, 0.7437]]}, "definitions": "The barrier for holes is the channel's valence edge less the insulator's, and that for electrons is the insulator's conduction edge less the channel's. By our own rule, the glass's valence edge passes over one filled level for every 20 anions, which in oxides usually puts it 0.2 to 0.7 eV under the highest, and with nitrogen can put it further. Its conduction edge passes over up to as many empty levels that are spread over fewer than ten atoms.", "run_times": ["r²SCAN and HSE06 on the channel's crystal in our DFT code (8 atoms): 85 s on 16 vCPUs (Intel Xeon).", "melt, quench and vibrations of the glass with PET-MAD, 6 runs (99 atoms): 888 to 1,535 s each on 4 vCPUs (AMD EPYC, Intel Xeon).", "r²SCAN relaxation of the glass in our DFT code, 6 runs (99 atoms): 70 to 394 s each on 16 vCPUs (AMD EPYC, Intel Xeon).", "levels of the glass in our DFT code, once with HSE06 and twice with dielectric-dependent PBE0, 6 runs (99 atoms): 195 to 486 s each on 16 vCPUs (AMD EPYC, Intel Xeon).", "melt and quench of the insulator on the channel with PET-MAD, 10 runs (226 atoms): 668 to 1,276 s each on 16 vCPUs (AMD EPYC, Intel Xeon).", "r²SCAN relaxation of the stack in our DFT code, 10 runs (226 atoms): 157 to 499 s each on 16 vCPUs (AMD EPYC, Intel Xeon)."]}